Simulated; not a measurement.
{"formula": "Ca3Mg", "space_group": "P6_3/mmc", "property": "electric field gradients and quadrupole couplings", "method": {"name": "r²SCAN", "program": "dft", "known_error": "In our tests on 74 crystals, none a known magnet or with a U, 83 quadrupole couplings lay typically 10% from the measured ones, but small ones can be far off, and in four salts with nearly degenerate d orbitals Fe's Mössbauer splittings were mostly 1.6 to 3 times too large."}, "notes": ["The gradients are for atoms at rest. Vzz is the tensor's principal value of largest size. A coupling is the size of eQVzz/h, for the isotope's tabulated quadrupole moment Q (Stone, IAEA, INDC(NDS)-0833, 2021)."], "caution": "Some of these results are doubtful; see the notes after them.", "structure": {"cell": {"a": 7.492, "c": 6.054}, "sites": [["Ca", "6h", 0.8293, 0.6586, 0.25], ["Mg", "2c", "1/3", "2/3", 0.25]], "relaxed_in": "r²SCAN", "starting_structure": "a calculated one from the Materials Project"}, "values": {"sites": {"Ca": {"Vzz_1e21_V_per_m2": -0.13, "asymmetry": 0.91, "isotope": "43Ca", "quadrupole_coupling_size_MHz": 0.124, "highest_NQR_line_MHz": 0.024}, "Mg": {"Vzz_1e21_V_per_m2": -0.48, "asymmetry": 0.0, "Vzz_axis": "along c", "isotope": "25Mg", "quadrupole_coupling_size_MHz": 2.31, "highest_NQR_line_MHz": 0.693}}}, "ground_state": {"method": "r²SCAN", "program": "dft", "energy_above_hull_meV_per_atom": 44, "magnetic_order": "ferromagnetic", "kind_of_order_is_decided_in_this_method": false}, "notes_on_the_results": {"notes": ["The run for the nuclei lost most of the crystal's weak moments, so its values aren't those of the magnetic state.", "At Ca, a coarser mesh of k-points may change the gradient by up to a quarter, or by 0.04 × 10²¹ V/m² where it is small.", "Where the asymmetry is near 1, Vzz's sign and axis say little.", "The remaining notes are on the crystal's structure and ground state.", "Another structure of this formula, one from Alexandria in space group P4/mmm, lies 27 meV per atom below the crystal.", "The magnetic order is undecided, since a rougher run with opposed spins, which are slight within the atomic spheres, ended near or below parallel spins and wasn't followed up. DFT often gives a metal weak moments that the real one lacks, so this one's may not be real."]}, "run_times": {"this_property": ["r²SCAN single point with electric field gradients, 2 runs (8 atoms, spin-polarised): 68 s (891 k-points) and 2.5 min (1,694 k-points) on 16 vCPUs."]}}